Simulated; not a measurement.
{"formula": "Pa6CBr15", "space_group": "Im-3m", "property": "magnetic ordering temperature, exchange couplings and magnons", "method": {"name": "r²SCAN+rVV10 fit to collinear orders' energies, with a classical Monte Carlo", "program": "The DFT code and UppASD 6.0.2", "known_error": "Our tests had too few crystals with such spins to give its error."}, "notes": ["These values belong to the calculated collinear order, which may well not be the real one, and another order would have others.", "The Curie–Weiss temperature is much rougher than an ordering temperature, and can have the wrong sign where couplings compete.", "With the same couplings, quantum spins S would have mean-field and Curie–Weiss temperatures (S + 1)/S times as large as these classical ones.", "The remaining notes are on the crystal's structure and ground state.", "Few compounds of Pa have been made, so a missing competing phase is likelier than usual.", "A partly filled 5f shell has several states in r²SCAN, and a calculation can end in one that is up to 0.1 eV per atom above the lowest, with another gap and another ranking of the magnetic orders.", "r²SCAN+rVV10 can choose the wrong magnetic order, or give one to a crystal that really has none."], "caution": "Some of these results are doubtful; see the notes after them.", "values": {"curie_temperature_K": null}, "structure": {"cell": {"a": 11.039}, "sites": [["Pa", "12e", 0.228, 0, 0], ["C", "2a", 0, 0, 0], ["Br", "6b", 0, 0.5, 0.5], ["Br", "24h", 0, 0.2568, 0.2568]], "relaxed_in": "r²SCAN+rVV10", "starting_structure": "a calculated one from the Alexandria database"}, "ground_state": {"method": "r²SCAN+rVV10", "program": "dft", "energy_above_hull_meV_per_atom": 83, "magnetic_order": "ferrimagnetic", "kind_of_order_is_decided_in_this_method": false}, "notes_on_the_results": {"notes": ["Those differ slightly, which adds to the error of any difference between the runs, and can by itself fail a check.", "The fit is too poor for any of the figures below to be given as a value. Such a misfit comes from couplings of more than two spins, from orbitals that are filled differently in different orders, or from longer couplings than could be fitted.", "The couplings are from the energies of collinear orders, with the relaxed crystal held. 10 runs were made, in cells of up to 44 atoms, of which 1 is left out, for moments that changed their sizes or directions. The k-meshes have 18 to 27 points. The order's distortion, which is averaged out of the structure, is left out of these runs too. It lowers the calculated order, so the model can understate that order's stability and its ordering temperature.", "They are fitted to E = −Σ J e·e over pairs of unit vectors, so a positive J favours parallel spins. There are 4 couplings, out to 7.0 Å, which take in those of longer bonds. Of the couplings, 2 are too small to tell from none, and taken as none. The fit misses the energies by 2.7 meV per spin, where those energies span 31 meV per spin. The spins are Pa 0.9 μB, by the orders' net moments. Spin–orbit coupling is left out, and the functional describes the f moments of Pa badly, so what follows may be far from the truth.", "The chief couplings in meV, each with the first atom's number of such neighbours and how their spins lie: Pa–Pa −10.4 (4 at 3.56 Å, 67% opposed), +15.2 (1 at 5.03 Å, parallel).", "All of one atom's couplings add up to: Pa +29.0 meV. In such a sum each counts as positive where it favours this order. In the model, parallel spins lie 28 meV per spin above this order, with the structure held.", "Cooled in UppASD, the model ends in a spiral or canted state, 3.4 meV per spin below this order. That gain is 19.2% of the cooled state's energy. In that state the Pa–Pa pairs at 3.56 Å that are parallel in this order have a mean cosine of −0.50, and the Pa–Pa pairs at 3.56 Å that are opposed in this order have a mean cosine of −0.50. The gain is under twice what the fit misses its own energies by, so it doesn't show which state is really lower.", "In a classical Monte Carlo (UppASD) it is disordered even at a twenty-fifth of the 139 K of mean field, so no ordering temperature or magnons are given. Its couplings of over a twentieth of the strongest join the spins only into small groups. The Curie–Weiss temperature is −101 K for these classical spins. In a ferrimagnet the Curie–Weiss temperature describes only the susceptibility far above the transition, and says little about the transition itself.", "The remaining notes are on the crystal's structure and ground state.", "The ground state's moments on protactinium are the spins alone, without the orbital moments that spin–orbit coupling brings. The real moments on protactinium, and their order, may be quite different, or they may vanish.", "The magnetic order is undecided, since the lowest states are too close to rank with confidence.", "In its magnetic order, a distortion strains the crystal by up to 0.5% and shifts atoms by up to 0.05 Å, which is averaged out in the structure that is given.", "r²SCAN puts the filled 5f levels of protactinium too high and the empty ones too low, so the real gap may be much wider than r²SCAN's, as it was by 1.5 to 2 eV in our tests of three dioxides. Spin–orbit coupling, which is left out, splits the 5f bands of protactinium, and may change the band gap markedly."]}, "run_times": {"this_property": ["r²SCAN+rVV10 single point, 6 runs (spin-polarised): from 9 s (44 atoms, 3×3×3 k-mesh) to 1.8 min (44 atoms, 18 k-points) on 16 vCPUs, summing to 3.8 min.", "r²SCAN+rVV10 single point (22 atoms, 3×3×3 k-mesh, spin-polarised): 37 s on 4 vCPUs (Intel Xeon).", "r²SCAN+rVV10 single point, 7 runs (spin-polarised): from 2.0 min (22 atoms, 3×3×3 k-mesh) to 32 min (44 atoms, 18 k-points) on 16 vCPUs, summing to 98 min.", "UppASD, classical Heisenberg Monte Carlo temperature scan with the model's ground state (6 spins and 15 couplings per cell, supercells of some thousands of spins): 14 s on 16 vCPUs (Intel Xeon).", "Together these used 27 vCPU-hours."]}}